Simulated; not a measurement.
{"formula": "Li4PbO4", "space_group": "Cmcm", "property": "electric field gradients and quadrupole couplings", "method": {"name": "r²SCAN", "program": "dft", "known_error": "In our tests on 74 crystals, 83 quadrupole couplings of various elements lay typically 10% from the measured ones, and within 25% four times in five, though small ones can be far off."}, "notes": ["The gradients are for atoms at rest. Vzz is the tensor's principal value of largest size. A coupling is the size of eQVzz/h, for the isotope's tabulated quadrupole moment Q (Stone, IAEA, INDC(NDS)-0833, 2021). A site's number counts its element's sites in the structure's order.", "Spin–orbit coupling is left out, which can move the gradients at and beside Pb. In our tests it moved some heavy elements' by next to nothing, and Bi's in Bi₂Se₃ by over half.", "We haven't compared a gradient at Pb with measurement, so the known error doesn't cover it.", "The remaining notes are on the crystal's structure and ground state.", "The gap in r²SCAN is typically 20 to 30% too narrow, by our tests."], "values": {"sites": {"Li1": {"Vzz_1e21_V_per_m2": 0.091, "asymmetry": 0.66, "Vzz_axis": "at 72° to its shortest bond (to O)", "isotope": "7Li", "quadrupole_coupling_size_MHz": 0.088, "highest_NQR_line_MHz": 0.047}, "Li2": {"Vzz_1e21_V_per_m2": 0.138, "asymmetry": 0.53, "Vzz_axis": "at 55° to its shortest bond (to O)", "isotope": "7Li", "quadrupole_coupling_size_MHz": 0.134, "highest_NQR_line_MHz": 0.07}, "Pb": {"Vzz_1e21_V_per_m2": 21.7, "asymmetry": 0.07}, "O1": {"Vzz_1e21_V_per_m2": 11.4, "asymmetry": 0.05, "isotope": "17O", "quadrupole_coupling_size_MHz": 7.05, "highest_NQR_line_MHz": 2.11}, "O2": {"Vzz_1e21_V_per_m2": 12.7, "asymmetry": 0.19, "isotope": "17O", "quadrupole_coupling_size_MHz": 7.86, "highest_NQR_line_MHz": 2.34}}}, "structure": {"cell": {"a": 8.325, "b": 7.177, "c": 6.54}, "sites": [["Li", "8e", 0.1537, 0, 0], ["Li", "8g", 0.146, 0.2569, 0.25], ["Pb", "4c", 0, 0.6434, 0.25], ["O", "8f", 0, 0.2071, 0.0219], ["O", "8g", 0.2245, 0.5155, 0.25]], "relaxed_in": "r²SCAN", "starting_structure": "a measured one from the Crystallography Open Database"}, "ground_state": {"method": "r²SCAN", "program": "dft", "energy_above_hull_meV_per_atom": 0, "magnetic_order": "none"}, "run_times": {"this_property": ["r²SCAN single point with electric field gradients (18 atoms, 192 k-points): 10 s on 4 vCPUs (AMD EPYC)."]}}